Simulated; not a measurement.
{"formula": "BiSe2", "space_group": "C2/m", "property": "Seebeck coefficient against doping and temperature", "of": {"carriers": "electrons"}, "method": {"name": "Boltzmann equation at a constant relaxation time, on HSE06's bands with spin–orbit coupling, as our own script fitted them to its levels and r²SCAN's", "program": "The DFT code and BoltzTraP2 26.3.1", "known_error": "In our tests on 16 doped crystals with gaps under 1 eV in r²SCAN, it missed 66 measured coefficients by 20 μV/K in the median, and nine in ten by under 70. Our checks add no k-points between the lines that a note describes, so a value can occasionally be off by several times what they show, above all where many bands cross near an edge, as in a supercell."}, "notes": ["Each mass is that of one parabolic band with as many electrons and the same conductivity or Seebeck coefficient. Those are of the electrons alone, and count the undoped crystal's own among them.", "The values without an axis are for grains of all orientations side by side. In so low a symmetry the axes are the conductivity's principal ones, which are found anew at each doping and temperature.", "While one sign of carrier conducts, the coefficient depends on how the relaxation time changes with energy, and not on its length. The second set of values has scattering in proportion to the density of states, which in doped crystals missed measurements by more, nearly always falling short, and sometimes had the wrong sign.", "Doping only moves the Fermi level in the static crystal's bands, which is crude at 10²¹ per cm³. Phonon drag and polarons are left out, and whether the crystal can be so doped or so heated isn't calculated.", "The remaining notes are on the crystal's structure and ground state.", "The ground state's two gaps alone don't show whether spin–orbit coupling has inverted the bands.", "Without spin–orbit coupling, the gap in r²SCAN+rVV10 of a compound of Pb, Bi or Po can be far wider than the real one, as it is in PbTe and Bi₂Te₃.", "With spin–orbit coupling a gap in r²SCAN+rVV10 is usually too narrow, unless the bands are inverted, so it needn't be nearer the real one than the gap without."], "caution": "Some of these results are doubtful; see the notes after them.", "values": {"net_doping_per_cm3": [1e+18, 1e+19, 1e+20, 1e+21], "seebeck_coefficient_microvolt_per_K": {"300 K": [-318, -147, -91, -31], "600 K": [-469, -286, -164, -57], "900 K": [-270, -379, -220, -81]}, "seebeck_coefficient_with_scattering_by_density_of_states_microvolt_per_K": {"300 K": [-252, -82, 24, -3], "600 K": [-355, -166, -19, 0], "900 K": [-320, -241, -73, 0]}, "seebeck_coefficient_by_axis_microvolt_per_K": {"best conducting": {"300 K": [-320, -150, -85, -22], "600 K": [-466, -282, -154, -42], "900 K": [-332, -369, -206, -64]}, "second": {"300 K": [-315, -144, -105, -44], "600 K": [-478, -299, -185, -75], "900 K": [-88, -395, -245, -99]}, "third": {"300 K": [-309, -138, -101, -42], "600 K": [-471, -290, -182, -74], "900 K": [-456, -403, -244, -104]}}, "conductivity_over_relaxation_time_1e18_per_ohm_m_s": {"300 K": [0.13, 1.2, 7.6, 41], "600 K": [0.092, 0.87, 6.6, 37], "900 K": [0.12, 0.63, 5.4, 32]}, "conductivity_over_relaxation_time_by_axis_1e18_per_ohm_m_s": {"best conducting": {"300 K": [0.26, 2.3, 15, 70], "600 K": [0.18, 1.7, 13, 61], "900 K": [0.21, 1.2, 10, 53]}, "second": {"300 K": [0.086, 0.77, 5.0, 37], "600 K": [0.062, 0.59, 4.7, 34], "900 K": [0.11, 0.47, 4.1, 30]}, "third": {"300 K": [0.044, 0.39, 2.3, 17], "600 K": [0.03, 0.28, 2.2, 15], "900 K": [0.034, 0.22, 1.9, 14]}}, "undoped_seebeck_coefficient_microvolt_per_K": {"600 K": -16, "900 K": 21}, "undoped_seebeck_coefficient_with_scattering_by_density_of_states_microvolt_per_K": {"600 K": -380, "900 K": -211}, "undoped_seebeck_coefficient_by_axis_microvolt_per_K": {"best conducting": {"600 K": -154, "900 K": -88}, "second": {"600 K": 298, "900 K": 243}, "third": {"600 K": -407, "900 K": -303}}, "undoped_conductivity_over_relaxation_time_1e18_per_ohm_m_s": {"600 K": 0.005, "900 K": 0.097}, "undoped_conductivity_over_relaxation_time_by_axis_1e18_per_ohm_m_s": {"best conducting": {"600 K": 0.0086, "900 K": 0.16}, "second": {"600 K": 0.0052, "900 K": 0.11}, "third": {"600 K": 0.0011, "900 K": 0.022}}, "undoped_carriers_of_each_sign_per_cm3": {"600 K": 2.9e+16, "900 K": 7.6e+17}, "fermi_level_above_the_conduction_band_bottom_eV": {"300 K": [-0.03, 0.05, 0.19, 0.38], "600 K": [-0.13, -0.01, 0.15, 0.37], "900 K": [-0.26, -0.11, 0.09, 0.35]}, "conductivity_mass_in_electron_masses": {"300 K": [0.22, 0.24, 0.37, 0.68], "600 K": [0.31, 0.32, 0.43, 0.77], "900 K": [0.44, 0.45, 0.53, 0.87]}, "seebeck_mass_in_electron_masses": {"300 K": [0.25, 0.28, 0.69, 1.0], "600 K": [0.42, 0.46, 0.75, 0.96], "900 K": [0.65, 0.67, 0.82, 0.94]}, "highest_power_factor_over_relaxation_time_1e10_W_per_m_K2_s": {"300 K": 9.2, "600 K": 23, "900 K": 32}, "doping_at_that_power_factor_per_cm3": {"300 K": 3e+20, "600 K": 3e+20, "900 K": 3e+20}, "seebeck_coefficient_at_that_power_factor_microvolt_per_K": {"300 K": -72, "600 K": -119, "900 K": -152}, "with_a_coefficient_of_at_least_100_microvolt_per_K": {"highest_power_factor_over_relaxation_time_1e10_W_per_m_K2_s": {"300 K": 2.9}, "doping_at_that_power_factor_per_cm3": {"300 K": 3e+19}, "seebeck_coefficient_at_that_power_factor_microvolt_per_K": {"300 K": -100}}, "gap_of_these_bands_eV": 0.7}, "structure": {"cell": {"a": 16.75, "b": 4.163, "c": 12.066, "beta": 127.47}, "sites": [["Bi", "4i", 0.1102, 0, 0.394], ["Bi", "4i", 0.1987, 0, 0.0944], ["Se", "4i", 0.1552, 0, 0.8367], ["Se", "4i", 0.2895, 0, 0.6558], ["Se", "4i", 0.4152, 0, 0.4567], ["Se", "4i", 0.4636, 0, 0.0592]], "relaxed_in": "r²SCAN+rVV10", "starting_structure": "a calculated one from the Materials Project"}, "ground_state": {"method": "r²SCAN+rVV10", "program": "dft", "energy_above_hull_meV_per_atom": 15, "magnetic_order": "none"}, "notes_on_the_results": {"notes": ["The bands are r²SCAN's, corrected by a fit to HSE06's own levels at 41 k-points. Near the edges the fit misses a point that is left out of it by about 4 meV, on average.", "The bands have a gap of 0.70 eV. HSE06 was made self-consistent on a thin k-mesh, which can widen a narrow gap by about 0.05 eV.", "Within 0.3 eV of their bottom, the conduction bands have minima at Γ (one valley) and at a point near k = (0.95, 0.26, −0.56) (2 valleys, 0.19 eV higher). Here k is in the reciprocal axes of the conventional cell. Valleys with a barrier of under 15 meV between them count as one. Where two bands cross, the interpolation can make the crossing look like a valley.", "The sums count the calculated bands' states within 1.2 eV of the band edges, with BoltzTraP2's limit on the Fermi function's argument (fd._FD_XMAX) set to 60. For the second set, our script finds the mean squared velocity at each energy in bins of 0.005 meV, on up to eight randomly shifted k-meshes.", "BoltzTraP2 interpolated the bands from 839 k-points that symmetry leaves distinct, and misses further points near the edges by about 1 meV. The crystal's lattice planes lie up to 9.6 Å apart, so each k-point near a band edge was put on a line of 12 across the zone, at right angles to those planes. As a check, the sums were repeated with lines of half as many, and with a Fourier series that is smoother from one line to the next, each time with other random shifts. That changes the given tables of Seebeck coefficients and conductivities by 2% or less, with a coefficient's size taken as at least 86 μV/K and at most 500.", "The undoped crystal's own electrons and holes change the coefficient by 10 μV/K or more up to 10¹⁸ per cm³ at 900 K, and the second set's often at heavier doping and lower temperature too. Those values hang on the gap, and on giving electrons and holes the same relaxation time.", "The undoped values hang on the gap, and the coefficient above all on the assumption that electrons and holes have the same relaxation time. At 900 K the two sets disagree even in its sign, so the bands alone don't settle it. At 600 K they hold only for a perfect crystal, since a real one's defects can outnumber so few carriers. At 300 K so few carriers cross the gap that they aren't given.", "The highest power factor is sought among the dopings of 10¹⁷ to 10²¹ per cm³ that give the coefficient the carriers' own sign, and leave the Fermi level within 0.5 eV of the gap. At 300 K its coefficient is under 100 μV/K in size, so the carriers' own conduction of heat would leave a poor thermoelectric."]}, "run_times": {"this_property": ["r²SCAN single point, 2 runs (12 atoms): 12 s (36 k-points) and 25 s (120 k-points) on 4 vCPUs (AMD EPYC).", "r²SCAN single point with band energies (12 atoms, 36 k-points, bands at 74 k-points): 11 s on 16 vCPUs (AMD EPYC).", "r²SCAN single point with band energies, 4 runs (12 atoms, 36 k-points): from 16 s (bands at 15 k-points) to 22 s (bands at 45 k-points) on 4 vCPUs (AMD EPYC), summing to 72 s.", "r²SCAN+SOC single point with band energies, 16 runs (12 atoms, 36 k-points): from 9 s (bands at 8 k-points) to 1.8 min (bands at 72 k-points) on 16 vCPUs, summing to 13 min.", "Gaussian-process model of a hybrid's correction to the bands, 3 runs: 1 to 2 s each on 4 vCPUs (AMD EPYC), summing to 5 s.", "HSE06+SOC single point with band energies, 5 runs (12 atoms, 24 k-points, bands at 6 k-points, light settings): 1.8 to 2.3 min each on 32 vCPUs (AMD EPYC), summing to 10 min.", "BoltzTraP2, band interpolation and Boltzmann transport, 3 runs (12 atoms, 9 bands): from 23 s (839 irreducible k-points) to 41 s (689 irreducible k-points) on 4 vCPUs (Intel Xeon), summing to 1.7 min.", "BoltzTraP2, band interpolation and search for valleys (12 atoms, 9 bands, 413 irreducible k-points): 11 s on 4 vCPUs (Intel Xeon).", "Together these used 9.2 vCPU-hours."]}}